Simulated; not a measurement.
{"formula": "CeScBr5", "space_group": "P2_1/m", "property": "refractive index and optical absorption", "method": {"name": "r²SCAN+rVV10 by independent particles, moved to HSE06's gap, without excitons, local fields, phonons or spin–orbit coupling", "program": "dft"}, "notes": ["Coordinates of k are in the reciprocal axes of the conventional cell.", "The remaining notes are on the crystal's structure and ground state.", "r²SCAN leaves the 4f electron of trivalent Ce at the Fermi level, which can make an insulator a metal. A partly filled 4f shell has several states in r²SCAN, and a calculation can end in one that is up to 0.1 eV per atom above the lowest.", "Beside the open 4f shell of trivalent Ce, Eu or Yb, the gap in r²SCAN+rVV10 usually opens at the 4f levels, and was 4 to 8 times too narrow in our tests on five oxides.", "r²SCAN+rVV10 can choose the wrong magnetic order, or give one to a crystal that really has none."], "caution": "Some of these results are doubtful; see the notes after them.", "structure": {"cell": {"a": 7.609, "b": 4.019, "c": 13.049, "beta": 88.9}, "sites": [["Ce", "2e", 0.0583, 0.25, 0.1679], ["Sc", "2e", 0.5769, 0.25, 0.6486], ["Br", "2e", 0.1724, 0.25, 0.9342], ["Br", "2e", 0.3188, 0.25, 0.4852], ["Br", "2e", 0.6495, 0.25, 0.2871], ["Br", "2e", 0.6447, 0.25, 0.8585], ["Br", "2e", 0.947, 0.25, 0.6606]], "relaxed_in": "r²SCAN+rVV10", "starting_structure": "a calculated one from the Alexandria database"}, "values": {"refractive_index_at_589_nm": null, "onset_of_direct_absorption_at_1_per_μm_eV": null}, "ground_state": {"method": "r²SCAN+rVV10", "program": "dft", "energy_above_hull_meV_per_atom": 49, "magnetic_order": "ferromagnetic", "kind_of_order_is_decided_in_this_method": false}, "notes_on_the_results": {"notes": ["The unshifted direct gap is under 0.15 eV. The dipoles grow as one over that gap, and a shift doesn't shrink them, so the absorption near the edge can be far too high. So none of the figures in these notes is given as a value.", "Optical spectrum by independent particles, in the DFT code with r²SCAN+rVV10, without excitons, local fields, phonons or spin–orbit coupling. Every transition is moved up by 0.71 eV, which makes the least direct gap 0.82 eV, as in HSE06. The band gap in HSE06 is 0.63 eV, and without phonons nothing is absorbed between the two.", "The transition across r²SCAN+rVV10's least direct gap, at the zone-boundary point k = (0.5, 0, 0.5), is forbidden or nearly so: its Kane energy 2|p|²/m is under 0.01 eV. No transition at that point up to 3.0 eV higher has a mean Kane energy of 1 eV. But absorption is strong just above that gap, from transitions at other k-points, so this one doesn't describe the edge, which is given no Kane energy.", "Averaged over polarisations, absorption reaches 1 per μm (10⁴ cm⁻¹) at 0.82 eV, which is 0.18 eV above the band gap of 0.63 eV, and 10 per μm at 0.84 eV. At 589 nm (2.10 eV) it is 5.6 per μm.", "Some polarisation reaches 1 per μm at 0.82 eV, and at 1.11 eV all of them do, a spread of 0.29 eV. The first polarisation lies along b and the last at 37° from c, 90° apart.", "Up to 8 eV, the mean ε₂, smoothed by 0.1 eV, has peaks of 14 at 1.1 eV, 4.5 at 1.7 eV and 0.59 at 3.3 eV.", "With the ions held, the mean permittivity is 8.97 in the static limit, for a long-wave index of 2.99 and a birefringence of 1.672. At 589 nm the mean refractive index is 1.07 (0.07 along b, 1.48 at 34° from a and 2.12 at 35° from c), with a birefringence of 2.047. That photon's energy lies above the direct gap, so the index there is the real part of a complex one, and can change fast with the wavelength. The mean index doesn't rise from 656 nm to 486, where it is 1.86 and 1.73, so it has no Abbe number.", "Sunlight (AM1.5G) offers 61.3 mA/cm² above the band gap of 0.63 eV, of which a film 500 nm thick on a mirror, with no reflection at its front, absorbs 53.1 by direct transitions. With only the radiative loss of a perfect absorber with that gap, the film's efficiency would be 17.4%.", "The shift exceeds the gap that it corrects, so the strength of the absorption near the edge is uncertain. In a magnet one shift for all transitions is crude, and those within an ion's own shell, which colour many such crystals, are missing. r²SCAN+rVV10 misplaces the f levels of Ce, so the transitions from or to them are unreliable.", "The remaining notes are on the crystal's structure and ground state.", "The crystal's strongest bonds, judged by their lengths, formed layers before its relaxation, and now form a three-dimensional network.", "The magnetic order is undecided, since the lowest states are too close to rank with confidence."], "on_the_method": {"known_error": "Our tests don't cover a spectrum that fails its checks."}}, "run_times": {"this_property": ["HSE06 single point with band energies (14 atoms, 30 k-points, bands at 7 k-points, spin-polarised): 11 min on 16 vCPUs (Intel Xeon).", "HSE06 single point with band energies, 4 runs (14 atoms, 30 k-points, spin-polarised): from 6.1 min (bands at 7 k-points) to 12 min (bands at 21 k-points) on 32 vCPUs, summing to 35 min.", "PBEsol+U single point, 3 runs (14 atoms, 6 k-points, spin-polarised): 11 to 66 s each on 4 vCPUs (AMD EPYC), summing to 96 s.", "PBEsol+U search for the lowest filling of the orbitals (14 atoms, 6 k-points, spin-polarised, light settings): 32 s on 4 vCPUs (AMD EPYC).", "r²SCAN+rVV10 single point with independent-particle optics, 2 runs (14 atoms, 100 k-points, spin-polarised): 55 s (1 k-point for the optics, 53 empty bands) and 5.0 min (105 empty bands, k·p interpolation between the k-points) on 16 vCPUs (AMD EPYC).", "Together these used 23 vCPU-hours."]}}